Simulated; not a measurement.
{"formula": "CuNbO3", "space_group": "C2/m", "property": "point defect", "of": {"defect": "interstitial Cu"}, "method": {"name": "r²SCAN supercell at one k-point, searched from several starting structures in PBEsol, relaxed in VASP, given its energies by single points in our DFT code, corrected for its size, and set against HSE06's band edges", "program": "VASP 6.6.1 for the supercells' structures, with our DFT code for their energies, our DFT code for the band edges and the permittivity, and pydefect 0.10.1 for the correction", "known_error": "This sort of defect wasn't checked systematically, but donors' levels deeper than 0.1 eV were 0.4 eV from measured ones on average, and anion vacancies' 0.6 eV; formation energies were 0.5 eV off for Schottky and Frenkel pairs, nearly all in halides, and a like calculation of neutral oxygen vacancies was 0.8 eV off. All those tests but the oxygen vacancies' had VASP's energies for the supercells, and not our DFT code's. The cells weren't relaxed again in our DFT code, which would usually change the energies only slightly."}, "notes": ["Charges from +3 to −1 were calculated, in a supercell of 80 atoms whose images lie 10.9 Å apart. There, at one mean-value k-point, away from Γ, VASP relaxed eleven defect structures with PBEsol, and then, with r²SCAN, the best at each charge that the defect held. A relaxation stops, often at its first step in the second functional, once it is predicted to gain under 4 meV more in the first or 8 meV in the second, and that gain is counted. One that runs out of steps may have up to 50 meV left. The size correction (after Kumagai and Oba) uses a static permittivity of 10 to 26 by axis.", "Where Cu has a partly filled d or f shell, its levels are less sure, since r²SCAN misplaces such a shell.", "The remaining notes are on the crystal's structure and ground state.", "r²SCAN binds monovalent Cu in oxides too weakly against divalent Cu and the metal, by about 0.1 eV for each Cu atom in our test against measurement. So it makes Cu₂O unstable against CuO and Cu, though the real one is stable.", "r²SCAN puts Cu's and Ag's filled d levels too high, so such a compound's gap is typically 0.8 to 1.5 eV too narrow, and can close."], "caution": "Some of these results are doubtful; see the notes after them.", "structure": {"cell": {"a": 9.545, "b": 8.549, "c": 6.746, "beta": 90.47}, "sites": [["Cu", "4g", 0, 0.1536, 0], ["Cu", "4i", 0.2184, 0, 0.2057], ["Nb", "4h", 0, 0.2015, 0.5], ["Nb", "4i", 0.2519, 0, 0.7297], ["O", "4i", 0.1287, 0, 0.4435], ["O", "4i", 0.3161, 0, 0.9803], ["O", "8j", 0.0956, 0.1636, 0.761], ["O", "8j", 0.131, 0.3381, 0.3913]], "relaxed_in": "r²SCAN", "starting_structure": "a measured one from the Crystallography Open Database"}, "values": {"host_band_gap_eV": 2.21, "stable_charges": [1, 0], "further_charges_may_be_stable": true, "transition_levels": [{"charges": "+1/0", "above_valence_band_eV": null, "below_conduction_band_eV": null}], "formation_energy_with_fermi_level_at_valence_band_top_eV": {"+2": -0.22, "+1": -0.39, "0": null}, "formation_energy_with_fermi_level_in_mid_gap_eV": 0.72, "growth_for_these_energies": {"favours_the_defect": "most", "chemical_potentials_from_elements_at_0_K_eV": {"Cu": 0.0}, "in_equilibrium_with": ["the phases into which the crystal would decompose, in its place", "elemental Cu"]}, "unpaired_electrons": {"+1": 0, "0": 1}}, "ground_state": {"method": "r²SCAN", "program": "our DFT code", "energy_above_hull_meV_per_atom": 32, "magnetic_order": "none"}, "notes_on_the_results": {"notes": ["Aligned by the mean electrostatic potential, HSE06's valence-band top lies 0.71 eV below r²SCAN's, and its conduction-band bottom 0.26 eV above r²SCAN's, whose gap is 1.24 eV with the supercell's settings. Unless it is said below, a deep level stays put while those edges move, so its depth changes by that edge's shift.", "The formation energies and levels are from single points in our DFT code with r²SCAN, at the same k-point, on the structures that VASP relaxed: the perfect cell's and the defect's at charges of +2 and +1, and also as the trapped electron distorts it. The elements' energies are our DFT code's too, as the chemical potentials are. The structures, the spins, the orbitals that decide which states count and the relaxation that follows a capture are VASP's. So are r²SCAN's own gap and band edges above. Any other structure's energy is VASP's, plus the two codes' difference at the nearest of those charges.", "It isn't known whether the defect can turn negative.", "At a charge of +1, it has 3 O at 1.89 to 2.07 Å. At a charge of 0 the defect has the localised electron. 28% of its orbital is on one Nb, with 51% in all on three more Nb, up to 5.8 Å away. The first Nb's 6 bonds to O, of 1.87 to 2.30 Å, change by between −0.06 and +0.07 Å.", "These energies put the crystal 32 meV per atom above its competing phases of other formulas, so it is taken as level with them, which narrows the chemical potentials' range or fixes them.", "The following capture's numbers are only for information, and aren't settled, since the energy of one of its two charges isn't. At a charge of 0 the defect can capture a hole from the valence-band top, which frees 1.87 eV. The atoms then move, by 1.7 amu^½ Å in mass-weighted distance, and give 0.27 eV to phonons, so the emission peaks at 1.59 eV. Of that relaxation, 0.16 eV is the correction for the cell's size, mostly for the ions' polarisation beyond it. The motion and its forces are only those within the cell. By the forces that set off that motion, the phonons' mean energy is 66 meV, and so the Huang–Rhys factor is 4.1. That makes the band 0.32 eV wide at half its height in the cold, and 0.34 eV at 300 K. The two states' parabolas cross 2.3 eV up, which is the classical barrier to capture without light. Any error in HSE06's gap passes into these energies.", "At a charge of 0 the electron is loosely trapped. In our tests such ones came out up to 1.1 eV deeper than in HSE06, so that charge's energy and levels aren't settled.", "These numbers aren't settled, and are only for information. With the Fermi level at the valence-band top, the formation energy came out at 1.48 eV at a charge of 0. A localised carrier's energy is from an orbital of the distorted cell without it, and moves with its band edge from r²SCAN to HSE06. Counted from the valence-band top, the runs put the level (+1/0) at 1.87 eV.", "O₂ is taken as no richer than at 1000 K and 1 bar, and all else is at 0 K. With the Fermi level less than 0.39 eV above the valence-band top its energy is below zero, so it would form until it had pushed the Fermi level back.", "At a charge of +2, where it isn't stable, the last carriers may be the band's own, which only so small a cell holds near the defect. Only its likeliest places were calculated, so a lower one may have been missed. Only the nearest neighbours are listed, so longer bonds may be left out."]}, "run_times": {"this_property": ["Our DFT code, r²SCAN single point, 5 runs: from 9 s (20 atoms, 36 k-points) to 1.8 min (81 atoms, 1 k-point, spin-polarised, charged cell) on 4 vCPUs, summing to 4.3 min.", "Our DFT code, HSE06 single point with band energies (20 atoms, 75 k-points, bands at 5 k-points): 4.6 min on 16 vCPUs (AMD EPYC).", "Our DFT code, r²SCAN single point with band energies, 2 runs (20 atoms, 72 k-points): 12 s (bands at 4 k-points) and 23 s (bands at 14 k-points) on 4 vCPUs.", "Our DFT code, r²SCAN DFPT Γ-point phonons, permittivity and Born charges with their ground state (20 atoms, 96 k-points, further k-points of its own for the field's response): 1.8 min on 16 vCPUs (AMD EPYC).", "pydefect, finite-size charge corrections, 19 runs: 2 to 3 s each on 4 vCPUs, summing to 49 s.", "Its runs, timed or not, include those on the perfect crystal, and any on an element, but not those behind its hull of competing phases."]}}